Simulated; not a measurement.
{"material": "amorphous P₂Ti₂O₉ on 4H-SiC", "family": "amorphous insulators on GaN and silicon carbide", "design": {"channel": "4H-SiC", "host": "P", "guest": "Ti", "share": 0.5, "nitrogen": 0}, "what": "one cell of amorphous P₂Ti₂O₉", "formula": "Ti16O72P16", "method": "Quenched from the melt with the learned potential PET-MAD, which also gave the vibrations, and relaxed with its cell in r²SCAN (our DFT code). The gap with vibrations is from one snapshot, so its difference from the gap at rest is noisy. A gap is at Γ. It passes over one filled level for every 20 anions, and up to as many empty ones that are spread over fewer than ten atoms. The optical permittivity is from r²SCAN in VASP.", "check_against_measurements": {"summary": "Barriers for holes were compared with 18 photoemission values from three groups, mostly of simple oxides on GaN. A change of insulator within one group's values was 0.63 eV off, against 1.03 eV for predicting no change, but among the metal oxides alone it was hardly better than predicting no change. Barriers for electrons failed the same check (1.6 eV off, no better than no change), and oxynitrides, the interface's own dipole and the other properties are unchecked.", "properties": {"barrier for holes": {"bar": "missed, with an error in a change of 0.63 eV, where 0.5 was allowed and predicting no change gives 1.03", "least_change_taken_as_resolved": "0.65 eV"}}, "failed": {"barrier for electrons": "an error in a change of 1.63 eV, against a bar of 0.50 and 1.60 for predicting no change"}}, "known_limit": "Against 12 measured cases on GaN and SiC, ten of this method's conduction edges were within about 0.8 eV, as often high as low. MgO's was about 3 eV too low, and that of an oxide of Al and Ti 1.5 eV too high. So a change in the barrier for electrons between insulators was no better than predicting none.", "caveats": ["By our own rule, a cell is partly crystallised if its cations' strongest Bragg peak is over half a perfect crystal's. Glassy ones have 0.15 to 0.4 of it, and some lie between.", "The hybrid's gaps of these glasses can miss those of real films by about 2 eV either way. Silica's is 9.9 eV against a measured 8.9 (Afanas'ev and Stesmans, 2000), and MgO's barriers on GaN are 2.3 eV for holes and 0.1 for electrons, against a measured 1.2 and 2.8 (Supardan and colleagues, 2019)."], "quench_ps": 13.8, "partly_crystallised": false, "density_g_cm3": 2.267, "optical_permittivity_zz": 2.793, "gap_ev": {"r2scan": 3.648, "hse06": 4.882, "dielectric_dependent_pbe0": 6.74, "dielectric_dependent_pbe0_with_vibrations": 6.55}, "cations": {"P": {"anions_around": 4.0, "median_bond_angstrom": 1.535}, "Ti": {"anions_around": 5.25, "median_bond_angstrom": 1.921}}, "largest_force_left_ev_angstrom": 0.044, "structure_from_learned_potential": {"lattice_angstrom": [[12.114, 0.0, 0.0], [0.0, 12.114, 0.0], [0.0, 0.0, 12.114]], "sites_fractional": [["O", 0.9809, 0.622, 0.5241], ["O", 0.7587, 0.8322, 0.688], ["O", 0.7551, 0.7567, 0.2804], ["O", 0.2754, 0.2209, 0.7], ["O", 0.5862, 0.4471, 0.3398], ["O", 0.329, 0.7781, 0.7458], ["O", 0.1462, 0.1737, 0.4217], ["O", 0.6619, 0.6805, 0.0663], ["Ti", 0.7896, 0.4443, 0.844], ["O", 0.1187, 0.7564, 0.7665], ["Ti", 0.0221, 0.7095, 0.6433], ["O", 0.1704, 0.6518, 0.4058], ["O", 0.4933, 0.822, 0.1467], ["Ti", 0.4583, 0.4328, 0.2524], ["Ti", 0.4872, 0.7622, 0.7852], ["O", 0.2322, 0.2502, 0.2095], ["P", 0.5487, 0.4435, 0.0197], ["O", 0.4064, 0.5685, 0.2725], ["O", 0.1371, 0.362, 0.801], ["O", 0.4535, 0.8214, 0.924], ["P", 0.2073, 0.7693, 0.3919], ["P", 0.0251, 0.0263, 0.0682], ["Ti", 0.6557, 0.8886, 0.5908], ["O", 0.5979, 0.2014, 0.548], ["O", 0.2194, 0.0043, 0.3191], ["O", 0.7103, 0.5936, 0.4083], ["P", 0.6782, 0.7136, 0.371], ["O", 0.0017, 0.2403, 0.7184], ["O", 0.9118, 0.9657, 0.0716], ["O", 0.3837, 0.3412, 0.3349], ["P", 0.1842, 0.9264, 0.2286], ["O", 0.8426, 0.1247, 0.7853], ["O", 0.7653, 0.6007, 0.8622], ["O", 0.5578, 0.0002, 0.4958], ["O", 0.3438, 0.408, 0.1305], ["O", 0.6491, 0.2365, 0.7522], ["P", 0.9029, 0.1635, 0.6854], ["O", 0.5648, 0.3914, 0.1312], ["O", 0.9162, 0.6844, 0.74], ["P", 0.2934, 0.2963, 0.1116], ["O", 0.4772, 0.3594, 0.9465], ["O", 0.6706, 0.787, 0.4707], ["O", 0.6921, 0.4086, 0.5076], ["Ti", 0.6197, 0.6287, 0.9223], ["Ti", 0.7148, 0.1814, 0.872], ["P", 0.3222, 0.1582, 0.6014], ["P", 0.2245, 0.8012, 0.81], ["O", 0.3844, 0.2016, 0.8743], ["O", 0.644, 0.7661, 0.8559], ["O", 0.7564, 0.0483, 0.9583], ["Ti", 0.1059, 0.5408, 0.5131], ["O", 0.7306, 0.4222, 0.7181], ["Ti", 0.4116, 0.7116, 0.2405], ["Ti", 0.6434, 0.7839, 0.1607], ["O", 0.5361, 0.5504, 0.5199], ["O", 0.1811, 0.853, 0.4797], ["O", 0.2376, 0.7841, 0.934], ["O", 0.6283, 0.0327, 0.6763], ["O", 0.4377, 0.1085, 0.6378], ["O", 0.0247, 0.1456, 0.0622], ["O", 0.8414, 0.859, 0.9162], ["O", 0.329, 0.7759, 0.3541], ["Ti", 0.245, 0.2961, 0.3814], ["P", 0.4634, 0.2308, 0.9669], ["O", 0.1626, 0.1216, 0.8653], ["O", 0.0011, 0.9956, 0.4498], ["O", 0.9757, 0.8588, 0.6012], ["O", 0.8317, 0.2273, 0.6029], ["O", 0.303, 0.9981, 0.9665], ["P", 0.8014, 0.9421, 0.0018], ["O", 0.328, 0.7074, 0.1177], ["O", 0.4016, 0.2156, 0.0808], ["O", 0.5727, 0.1742, 0.9649], ["O", 0.8075, 0.9669, 0.5262], ["O", 0.1998, 0.9355, 0.7979], ["O", 0.7835, 0.3016, 0.9123], ["O", 0.5438, 0.8218, 0.6583], ["Ti", 0.1521, 0.0346, 0.4556], ["O", 0.9425, 0.4258, 0.8003], ["O", 0.0468, 0.4146, 0.6166], ["P", 0.62, 0.499, 0.4501], ["O", 0.2302, 0.2934, 0.0005], ["Ti", 0.2362, 0.2516, 0.8487], ["O", 0.496, 0.5558, 0.0173], ["O", 0.1427, 0.8149, 0.2796], ["O", 0.2489, 0.0572, 0.5768], ["O", 0.5105, 0.6203, 0.8129], ["O", 0.5687, 0.7125, 0.3029], ["Ti", 0.6955, 0.3032, 0.6194], ["P", 0.9278, 0.9612, 0.548], ["Ti", 0.3586, 0.8289, 0.0347], ["P", 0.0316, 0.371, 0.7304], ["O", 0.9631, 0.0631, 0.6331], ["P", 0.5587, 0.0866, 0.5858], ["O", 0.2733, 0.9155, 0.1467], ["O", 0.0916, 0.9653, 0.9719], ["O", 0.6554, 0.4617, 0.9517], ["O", 0.1538, 0.6104, 0.6266], ["O", 0.1768, 0.413, 0.4273], ["P", 0.1985, 0.0065, 0.9046], ["O", 0.7248, 0.8962, 0.0893], ["Ti", 0.795, 0.7555, 0.8056], ["O", 0.3361, 0.2341, 0.5045], ["O", 0.0744, 0.9739, 0.1774]]}, "structure_after_r2scan": {"lattice_angstrom": [[11.972, 0.616, 0.036], [0.616, 12.115, 0.262], [0.036, 0.262, 12.224]], "sites_fractional": [["O", 0.9855, 0.6282, 0.5301], ["O", 0.7691, 0.8166, 0.6749], ["O", 0.7578, 0.7296, 0.2678], ["O", 0.2712, 0.207, 0.7162], ["O", 0.5965, 0.4385, 0.3391], ["O", 0.3347, 0.8145, 0.7392], ["O", 0.1552, 0.1861, 0.4135], ["O", 0.6583, 0.6729, 0.0607], ["Ti", 0.7738, 0.44, 0.8368], ["O", 0.1302, 0.7782, 0.7462], ["Ti", 0.0303, 0.7058, 0.6514], ["O", 0.1793, 0.6674, 0.4298], ["O", 0.4841, 0.8165, 0.1404], ["Ti", 0.4642, 0.428, 0.2568], ["Ti", 0.4934, 0.7717, 0.7636], ["O", 0.2341, 0.2676, 0.211], ["P", 0.5414, 0.4541, 0.0159], ["O", 0.4103, 0.5667, 0.2797], ["O", 0.1232, 0.357, 0.8014], ["O", 0.4622, 0.7756, 0.9273], ["P", 0.2106, 0.7813, 0.4024], ["P", 0.9996, 0.0197, 0.0686], ["Ti", 0.6681, 0.8856, 0.576], ["O", 0.5897, 0.2073, 0.5629], ["O", 0.2116, 0.0108, 0.3097], ["O", 0.7102, 0.5814, 0.4111], ["P", 0.6824, 0.7038, 0.3654], ["O", 0.0203, 0.2272, 0.6958], ["O", 0.9145, 0.9297, 0.0665], ["O", 0.3952, 0.3313, 0.3361], ["P", 0.1704, 0.9323, 0.2302], ["O", 0.8749, 0.139, 0.809], ["O", 0.7566, 0.5978, 0.8514], ["O", 0.5676, 0.0151, 0.4895], ["O", 0.3422, 0.4221, 0.1352], ["O", 0.6585, 0.2171, 0.7656], ["P", 0.915, 0.1586, 0.6952], ["O", 0.5657, 0.4018, 0.1281], ["O", 0.9357, 0.6737, 0.7558], ["P", 0.2957, 0.3144, 0.115], ["O", 0.4782, 0.3689, 0.9482], ["O", 0.6866, 0.7844, 0.4551], ["O", 0.6927, 0.4002, 0.5141], ["Ti", 0.6007, 0.6416, 0.9166], ["Ti", 0.7305, 0.18, 0.8878], ["P", 0.3177, 0.1584, 0.6098], ["P", 0.2251, 0.821, 0.8023], ["O", 0.3951, 0.2107, 0.8849], ["O", 0.6387, 0.7758, 0.84], ["O", 0.7602, 0.0272, 0.9459], ["Ti", 0.1126, 0.542, 0.5189], ["O", 0.6922, 0.4183, 0.7253], ["Ti", 0.4102, 0.7101, 0.2411], ["Ti", 0.6404, 0.7732, 0.1544], ["O", 0.5249, 0.5487, 0.506], ["O", 0.1951, 0.8705, 0.4844], ["O", 0.2384, 0.784, 0.922], ["O", 0.6368, 0.0205, 0.6721], ["O", 0.4384, 0.101, 0.6401], ["O", 0.9555, 0.1342, 0.0492], ["O", 0.8396, 0.8289, 0.9194], ["O", 0.3297, 0.7791, 0.3528], ["Ti", 0.2501, 0.3026, 0.3799], ["P", 0.4722, 0.2404, 0.9751], ["O", 0.1651, 0.1352, 0.8992], ["O", 0.0062, 0.0208, 0.4595], ["O", 0.9846, 0.8529, 0.5848], ["O", 0.8306, 0.2223, 0.6167], ["O", 0.3104, 0.9798, 0.9628], ["P", 0.8018, 0.9179, 0.9989], ["O", 0.3241, 0.7042, 0.1216], ["O", 0.4094, 0.2282, 0.0882], ["O", 0.5864, 0.1799, 0.9806], ["O", 0.812, 0.9762, 0.5207], ["O", 0.1837, 0.9558, 0.8054], ["O", 0.7796, 0.3069, 0.9205], ["O", 0.5505, 0.8244, 0.6349], ["Ti", 0.1586, 0.0459, 0.4531], ["O", 0.9202, 0.4058, 0.7679], ["O", 0.0574, 0.4079, 0.6068], ["P", 0.6192, 0.492, 0.4474], ["O", 0.2334, 0.3156, 0.0037], ["Ti", 0.2378, 0.2564, 0.86], ["O", 0.4775, 0.5672, 0.0057], ["O", 0.1323, 0.828, 0.2964], ["O", 0.2498, 0.064, 0.5775], ["O", 0.5198, 0.6274, 0.7862], ["O", 0.5678, 0.7154, 0.3042], ["Ti", 0.6866, 0.2979, 0.6326], ["P", 0.9334, 0.9664, 0.5475], ["Ti", 0.3585, 0.8155, 0.0283], ["P", 0.0287, 0.3587, 0.7156], ["O", 0.9588, 0.0444, 0.6506], ["P", 0.5626, 0.0874, 0.5874], ["O", 0.2502, 0.9058, 0.1413], ["O", 0.0944, 0.971, 0.9865], ["O", 0.6477, 0.4741, 0.9494], ["O", 0.1559, 0.5953, 0.6405], ["O", 0.1789, 0.4263, 0.4159], ["P", 0.1963, 0.0105, 0.9169], ["O", 0.7196, 0.8842, 0.086], ["Ti", 0.7965, 0.7416, 0.8022], ["O", 0.3251, 0.2466, 0.5207], ["O", 0.0538, 0.9903, 0.1847]]}, "run_times": ["r²SCAN and HSE06 on the channel's crystal in our DFT code (8 atoms): 8 s on 16 vCPUs (Intel Xeon).", "melt, quench and vibrations of the glass with PET-MAD, 6 runs (104 atoms): 1,196 to 1,385 s each on 4 vCPUs (Intel Xeon).", "r²SCAN relaxation of the glass in our DFT code, 6 runs (104 atoms): 151 to 1,055 s each on 16 vCPUs (AMD EPYC, Intel Xeon).", "levels of the glass in our DFT code, once with HSE06 and twice with dielectric-dependent PBE0, 6 runs (104 atoms): 420 to 605 s each on 16 vCPUs (AMD EPYC, Intel Xeon).", "melt and quench of the insulator on the channel with PET-MAD, 10 runs (284 atoms): 857 to 1,917 s each on 16 vCPUs (AMD EPYC, Intel Xeon).", "r²SCAN relaxation of the stack in our DFT code, 10 runs (380 atoms): 222 to 725 s each on 16 vCPUs (AMD EPYC, Intel Xeon)."]}